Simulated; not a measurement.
{"formula": "C24H18CuN2O8", "space_group": "P-1", "property": "magnetic ground state among collinear orders", "method": {"name": "r²SCAN+rVV10", "program": "dft", "known_error": "On insulators without a U in our tests, it told rightly whether a magnet has a net moment or is an antiferromagnet in 124 of 135, missed measured ordered moments by 0.4 μB on average, and gave an order to 9 of 22 that really have none. Its competing phases and elements may have used one too. Put on one zero, their energies agreed within 0.13 meV per atom in nine of ten, but about one magnetic run in fifty ended in another state."}, "notes": ["The moments are spins alone, and a site's is that within a sphere whose radius is about 0.4 of its atom's shortest bond.", "A label such as O1 counts that element's sites, in the structure's order.", "r²SCAN binds monovalent Cu in oxides too weakly against divalent Cu and the metal, by about 0.1 eV for each Cu atom in our test against measurement. So it makes Cu₂O unstable against CuO and Cu, though the real one is stable.", "Without a U, the gap in r²SCAN+rVV10 of a compound with moments on an open d shell can be several times too narrow."], "caution": "Some of these results are doubtful; see the notes after them.", "values": {"magnetic_order": "ferromagnetic", "kind_of_order_is_decided_in_this_method": false, "net_moment_μB_per_formula_unit": 1.0, "magnetisation_T": 0.022, "site_moments_μB": {"N": 0.05, "Cu": 0.65, "O1": 0.06}, "list_of_orders": [{"order": "spins opposed in none of the Cu–Cu pairs at 6.46 Å, all at 8.09 Å and all at 10.94 Å", "energy_meV_per_magnetic_atom": -0.2}, {"order": "spins opposed in none of the Cu–Cu pairs at 6.46 Å, none at 8.09 Å and all at 10.94 Å", "energy_meV_per_magnetic_atom": -0.2}, {"order": "spins opposed in all of the Cu–Cu pairs at 6.46 Å, all at 8.09 Å and all at 10.94 Å", "energy_meV_per_magnetic_atom": -0.2}, {"order": "spins opposed in all of the Cu–Cu pairs at 6.46 Å, none at 8.09 Å and all at 10.94 Å", "energy_meV_per_magnetic_atom": -0.1}, {"order": "parallel spins", "energy_meV_per_magnetic_atom": 0}]}, "structure": {"cell": {"a": 6.457, "b": 8.094, "c": 10.942, "alpha": 83.37, "beta": 77.25, "gamma": 76.56}, "sites": [["N", "2i", 0.042, 0.9871, 0.1739], ["H", "2i", 0.0294, 0.2509, 0.7891], ["H", "2i", 0.074, 0.2505, 0.5604], ["H", "2i", 0.097, 0.2422, 0.3777], ["H", "2i", 0.1197, 0.2227, 0.1526], ["H", "2i", 0.2476, 0.4496, 1.0032], ["H", "2i", 0.387, 0.0305, 0.8925], ["H", "2i", 0.387, 0.6226, 0.4413], ["H", "2i", 0.4757, 0.2225, 0.3169], ["H", "2i", 0.4839, 0.87, 0.3043], ["Cu", "1a", 0, 0, 0], ["C", "2i", 0.0078, 0.9972, 0.4319], ["C", "2i", 0.0068, 0.1434, 0.747], ["C", "2i", 0.0286, 0.1421, 0.6186], ["C", "2i", 0.063, 0.1307, 0.3472], ["C", "2i", 0.0781, 0.1214, 0.2204], ["C", "2i", 0.3307, 0.4316, 0.9067], ["C", "2i", 0.3309, 0.7424, 0.88], ["C", "2i", 0.3823, 0.2718, 0.8599], ["C", "2i", 0.3892, 0.5714, 0.8308], ["C", "2i", 0.4626, 0.6083, 0.3433], ["C", "2i", 0.4815, 0.2539, 0.7333], ["C", "2i", 0.502, 0.4494, 0.2951], ["O", "2i", 0.1836, 0.7696, 0.9782], ["O", "2i", 0.3329, 0.1369, 0.9378], ["O", "2i", 0.4246, 0.8567, 0.8183], ["O", "2i", 0.4391, 0.319, 0.3722]], "relaxed_in": "r²SCAN+rVV10", "starting_structure": "a measured one from the Crystallography Open Database"}, "ground_state": {"method": "r²SCAN+rVV10", "program": "dft", "energy_above_hull_meV_per_atom": 224}, "notes_on_the_results": {"notes": ["By their coarse meshes of k-points, the list's energies can be several meV off.", "The lowest orders that were compared lie within 1 meV per magnetic atom of each other, so in this method the crystal would order only below about 10 K, if at all, unless other pairs of spins couple more strongly.", "The magnetic order is undecided, since the lowest states are too close to rank with confidence. One of them has opposed spins and no net moment, and the values are for another.", "No state is clearly lower than this one, of those found from nine collinear starts. The list's distances and energies, per Cu, are from rougher runs with fewer k-points, on the structure relaxed from parallel spins. With the full k-points, and relaxed only where that promised a gain, the best other state lies 0.1 meV per Cu lower. That is so slight that parallel spins are shown by convention. The list leaves out further states, from 0.0 up."]}}